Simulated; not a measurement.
{"formula": "BaPd8As4", "space_group": "I4/m", "property": "Bader charges", "method": {"name": "r²SCAN, with Bader's analysis of the density", "program": "our DFT code", "known_error": "In our tests on over 100 crystals, our DFT code's and VASP's mean charges of an element differed by 0.01 e in the median, and by about 0.3 e at most, in perchlorates, where our DFT code's match a calculation with all the electrons."}, "notes": ["A Bader charge is not an oxidation state: in a salt it's usually smaller, and in an alloy it also counts how the atoms share the space.", "Our own script averages the atoms' charges, and gives any maximum of the density on a bond between two like atoms of a non-metal or metalloid to those atoms.", "Electrons between the atoms, as in an electride, count as an atom's unless the density has a maximum there."], "structure": {"cell": {"a": 10.899, "c": 4.091}, "sites": [["Ba", "2a", 0, 0, 0], ["Pd", "8h", 0.0183, 0.3645, 0], ["Pd", "8h", 0.2405, 0.6592, 0], ["As", "8h", 0.2347, 0.4308, 0]], "relaxed_in": "r²SCAN", "starting_structure": "a calculated one, made by putting other elements into a structure from the Materials Project or the Crystallography Open Database and relaxing it with the learned potential PET-OMat"}, "values": {"mean_charges_e": {"Ba": 1.4, "Pd": -0.15, "As": -0.05}, "mean_basin_volumes_Å3": {"Ba": 28.6, "Pd": 17.5, "As": 18.5}}, "ground_state": {"method": "r²SCAN", "program": "our DFT code", "energy_above_hull_meV_per_atom": 14, "magnetic_order": "none"}, "run_times": {"this_property": ["Our DFT code, r²SCAN single point with Bader charges (13 atoms, 375 k-points): 16 s on 16 vCPUs (AMD EPYC)."]}}